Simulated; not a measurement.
{"subject": "Diffusion of one Mo adatom on bare RuAl(110)", "series": ["Adatoms on bare RuAl(110), in which the adatom changes", "Mo adatoms on bare faces of compounds and semiconductors, in which the substrate changes"], "substrate": "The cell has Al₃₂Ru₃₂ and one adatom, in 11.91 × 10.31 Å at 125°, and is 21.8 Å high. The slab was cut from the bulk crystal, with 4 atomic layers. The lowest 2 are held at the bulk's places. Its lattice constants are r²SCAN+rVV10's. In r²SCAN+rVV10 this slab is slightly lower with weak magnetic moments, which may be an artefact of the functional. The clean slab was relaxed in each semilocal method, also from one random shake, which found nothing lower by over 0.02 eV.", "method": {"rev-vdW-DF2": "Plane-wave PAW in the DFT code, with a cutoff of 420 eV (the middle of a smooth one), 3 × 3 k-points centred on Γ, Gaussian smearing of 0.15 eV extrapolated to zero, and a dipole correction. Spin is collinear, with a free moment. Each site and saddle is converged to 0.03 eV/Å on DFT's own forces, and each saddle's DFT curvature along its path is negative or nearly zero, unless a doubt says otherwise. Forces had an SCF tolerance of 1e-6 eV an atom, which is looser than the default. Each energy had the default, and the program's search for lower electronic states. In a magnetic slab that search keeps the order of the slab's moments.", "r²SCAN+rVV10": "Converged in the same way in the same cell, with a cutoff of 450 eV. Its points began at rev-vdW-DF2's, and it had no search of its own for other sites or paths.", "RPBE": "Converged in the same way in the same cell, with a cutoff of 420 eV. Its points began at rev-vdW-DF2's, and it had no search of its own for other sites or paths.", "search": "The learned potential PET-MAD-S v1.6.0 and then PET-OMat-S v1.0.0, corrected to this case's 21 rev-vdW-DF2 points, proposed the structures. From 9 unlike places it found 2 sites and traced 3 paths between sites. Exchange with the surface's atoms isn't covered. Every energy here is DFT's, but which sites a saddle joins, and the stability of each point in other directions, rest on that corrected potential.", "left_out": "The energies have no zero-point or thermal part, and no spin–orbit coupling. The cell is neutral, and the surface has no defects but those named."}, "known_errors": ["Against 87 measured barriers on flat faces, mostly of metals, r²SCAN+rVV10's median error is 26% (0.08 eV), more often too high than too low, which misses our mark of 20%. Between cases that share an adatom or a substrate and differ by over 0.1 eV, it has the right order in 169 of 186 pairs, with a mean error of 47% of the mean difference. The measurements have errors too, and those of different laboratories sometimes differ severalfold. Only 9 of them aren't on metals (Ge(001), Si(001), TiO2(110), graphene), and there the median error is 31% (0.09 eV), or 26% in PBEsol.", "Against 26 measured adsorption energies of metal atoms, nearly all on metals, r²SCAN+rVV10's median error is 26% (0.53 eV; always guessing the measured median gives 15%), and it binds too strongly in 21. That misses our mark of 10%.", "A harder search from other starts, begun on another potential, was made for 19 random cases of this sort (4 slower ones, on the less symmetric faces above all, had not ended, and may do worse). It changed 1 of 18 barriers by over 0.03 eV (+0.12 eV), and 3 more had a value in only one of the searches. Rearranged structures are only met by chance, and it met one over 0.1 eV below the usual search's lowest in 4 of those cases. In one its lowest site was 0.1 eV (3%) lower.", "Thicker or wider slabs of this sort weren't tried with an adatom."], "meanings": "An adsorption energy is from the clean slab and the free atom, and is negative where the atom binds. A barrier for hopping is the highest saddle on the lowest route that was found from the adatom's lowest site to a copy of it, less that site's energy. A structure counts as rearranged, and not as a site, if an atom of the slab has left its place, or if the adatom lies over 2 Å below where it would touch the slab from above (by covalent radii).", "doubts": ["Some of these results are doubtful; see the notes after them."], "energies_eV": {"barrier for hopping, in the easiest direction": {"rev-vdW-DF2": 1.431, "r²SCAN+rVV10": 1.309, "RPBE": 1.288}, "adsorption energy": {"rev-vdW-DF2": -5.347, "r²SCAN+rVV10": -4.52, "RPBE": -4.249}}, "agreement_between_methods": ["The barrier for hopping spans 0.143 eV among these 3 methods, or 11% of their mean size.", "The adsorption energy spans 1.098 eV among these 3 methods, or 23% of their mean size.", "They agree on the sign of each energy that more than one of them gives."], "rates_per_second": {"about": "At 25, 100, 250 and 400 °C, for crossing one copy of that saddle from the site that its barrier counts from, by transition-state theory with no tunnelling or recrossing. Every method takes rev-vdW-DF2's prefactors, which treat the adatom alone, on a held slab, as a quantum harmonic oscillator. The prefactors haven't been checked against measurements, and an error of 0.1 eV in a barrier changes a rate 49-fold at 25 °C and 5.6-fold at 400 °C.", "hopping, in the easiest direction": {"prefactor": "4.0e12, 4.0e12, 4.0e12, 3.9e12 (from vibrations of 3.0, 4.7 and 7.4 THz at the site, and 3.8 and 7.1 THz across the saddle)", "rev-vdW-DF2": "2.6e-12, 1.9e-7, 6.5e-2, 7.6e1", "r²SCAN+rVV10": "3.0e-10, 8.3e-6, 9.7e-1, 6.3e2", "RPBE": "6.8e-10, 1.6e-5, 1.5e0, 9.0e2", "fastest_over_slowest": "2.6e2, 85, 24, 12"}}, "routes_in_rev-vdW-DF2": {"barrier for hopping, in the easiest direction": "Routes of this height span the whole plane. On the corrected potential one of them has 1 move, of 3.0 Å, and advances by (3.0, 0.0) Å."}, "sites_and_saddles_in_rev-vdW-DF2": {"lowest site": {"nearest_neighbours_A": "2 Ru at 2.28", "height_over_the_clean_slab's_outermost_atom_A": 1.63, "most_displaced_atom_of_the_slab": "Al, by 0.13 Å", "adatom's_Bader_charge_e": -0.16, "adatom's_Hirshfeld_moment_muB": 0.0, "change_in_the_work_function_eV": -0.52, "atoms_around_the_adatom_A": "Mo 0.00 0.00 0.00; Ru -1.53 0.00 -1.68; Ru 1.53 0.00 -1.68; Al 0.00 -2.21 -1.56; Al 0.00 2.21 -1.56; Al 0.00 0.00 -3.82; Al -2.97 -2.15 -1.60; Al 2.97 -2.15 -1.60; Al -2.97 2.15 -1.60; Al 2.98 2.15 -1.60"}, "saddle of the hop": {"energy_over_the_lowest_site_eV": 1.431, "nearest_neighbours_A": "1 Ru at 2.20", "height_over_the_clean_slab's_outermost_atom_A": 1.71, "most_displaced_atom_of_the_slab": "Al, by 0.27 Å", "adatom's_Bader_charge_e": -0.21, "adatom's_Hirshfeld_moment_muB": 0.0, "change_in_the_work_function_eV": -0.52, "adatom's_rough_share_of_the_motion_along_the_path": 0.76, "atoms_around_the_adatom_A": "Mo 0.00 0.00 0.00; Ru 0.37 -1.32 -1.72; Al -1.34 0.85 -1.86; Al 1.95 0.77 -1.68; Ru 0.33 2.71 -1.64; Ru -2.61 -1.35 -1.65; Ru 0.35 0.69 -3.80; Ru 3.32 -1.40 -1.73; Al -1.16 -3.46 -1.69"}, "other site 1": {"energy_over_the_lowest_site_eV": 1.145, "nearest_neighbours_A": "2 Ru at 2.40, 2 Al at 2.51", "height_over_the_clean_slab's_outermost_atom_A": 1.67, "most_displaced_atom_of_the_slab": "Al, by 0.31 Å", "adatom's_Bader_charge_e": -0.18, "adatom's_Hirshfeld_moment_muB": 0.0, "change_in_the_work_function_eV": -0.55, "atoms_around_the_adatom_A": "Mo 0.00 0.00 0.00; Ru 0.00 -1.85 -1.54; Ru 0.00 1.85 -1.53; Al -1.78 0.00 -1.77; Al 1.78 0.00 -1.77; Ru 0.00 0.00 -3.72; Ru -3.02 -2.16 -1.68; Ru 3.02 -2.16 -1.68; Ru -3.02 2.17 -1.69; Ru 3.02 2.17 -1.69"}}, "clean_surface": {"work_function_eV": {"rev-vdW-DF2": 4.91, "r²SCAN+rVV10": 4.83, "RPBE": 4.59}, "top_layer's_d_band_centre_from_the_Fermi_level_eV": {"rev-vdW-DF2": {"Ru": -0.86}}, "largest_Hirshfeld_moment_of_an_atom_muB": {"rev-vdW-DF2": 0.0, "r²SCAN+rVV10": 0.32, "RPBE": 0.0}}, "free_atom": {"moment_muB": {"rev-vdW-DF2": 6.0, "r²SCAN+rVV10": 6.0, "RPBE": 6.0}}, "notes_on_the_results": {"doubts": ["The clean slab is magnetic in r²SCAN+rVV10 (up to 0.32 μB on an atom), but not in rev-vdW-DF2 and RPBE. That magnetism may be an error of the functional, which its values then carry."]}, "run_times": ["r²SCAN+rVV10 relaxation of a clean slab (64 atoms): 1,254 s on 16 vCPUs (AMD EPYC).", "rev-vdW-DF2 relaxation of a clean slab, 2 runs (64 atoms): 90 to 283 s each on 16 vCPUs (AMD EPYC).", "search for sites and paths on the learned potential PET-MAD-S v1.6.0 (65 atoms): 78 s on 8 vCPUs (Intel Xeon).", "rev-vdW-DF2 single points that steer the search in the DFT code, 4 runs (65 atoms): 105 to 147 s each on 16 vCPUs (AMD EPYC).", "search for sites and paths on the learned potential PET-OMat-S v1.0.0, corrected to the DFT points so far, 3 runs (65 atoms): 124 to 348 s each on 8 vCPUs (AMD EPYC, Intel Xeon).", "rev-vdW-DF2 points that settle a minimum, and its search for lower states, in the DFT code, 2 runs (65 atoms): 315 to 452 s each on 16 vCPUs (AMD EPYC).", "rev-vdW-DF2 points that settle a saddle, and its search for lower states, in the DFT code, 2 runs (65 atoms): 600 to 620 s each on 16 vCPUs (AMD EPYC).", "rev-vdW-DF2 single point of a clean slab, with the search for lower states, in the DFT code (64 atoms): 183 s on 16 vCPUs (AMD EPYC).", "rev-vdW-DF2 states of a free atom in the DFT code (1 atoms): 18 s on 8 vCPUs (AMD EPYC).", "rev-vdW-DF2 single points for the adatom's vibrations in the DFT code, 2 runs (65 atoms): 130 to 152 s each on 16 vCPUs (AMD EPYC).", "r²SCAN+rVV10 single point of a clean slab, with the search for lower states, in the DFT code (64 atoms): 363 s on 16 vCPUs (AMD EPYC).", "r²SCAN+rVV10 states of a free atom in the DFT code (1 atoms): 25 s on 8 vCPUs (AMD EPYC).", "r²SCAN+rVV10 points that settle a minimum, and its search for lower states, in the DFT code (65 atoms): 2,615 s on 16 vCPUs (Intel Xeon).", "r²SCAN+rVV10 points that settle a saddle, and its search for lower states, in the DFT code (65 atoms): 1,768 s on 16 vCPUs (AMD EPYC).", "RPBE relaxation of a clean slab, 2 runs (64 atoms): 79 to 199 s each on 16 vCPUs (AMD EPYC).", "RPBE single point of a clean slab, with the search for lower states, in the DFT code (64 atoms): 186 s on 16 vCPUs (AMD EPYC).", "RPBE states of a free atom in the DFT code (1 atoms): 9 s on 8 vCPUs (AMD EPYC).", "RPBE points that settle a minimum, and its search for lower states, in the DFT code (65 atoms): 216 s on 16 vCPUs (AMD EPYC).", "RPBE points that settle a saddle, and its search for lower states, in the DFT code (65 atoms): 331 s on 16 vCPUs (AMD EPYC)."]}